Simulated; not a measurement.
{"formula": "Sc3As2S", "space_group": "P-3m1", "property": "electron–phonon coupling and superconductivity", "method": {"name": "Harmonic phonons and their coupling to the electrons by linear response in r²SCAN, without spin–orbit coupling, and then the isotropic Eliashberg equations, with an assumed μ* of 0.13, the conventional value (arXiv:cond-mat/9604124), which we take at the phonons' root mean square energy", "program": "dft", "known_error": "In our tests on 39 superconductors it gave 0.3 to 5.5 times the measured transition temperature, and typically 1.3 times, on 20 its λ was typically 1.5 times the value inferred from experiment, and a few metals that hardly superconduct, or don't, got transitions of up to 12 K."}, "notes": ["The mesh of phonons stands for a supercell 11 Å wide. The electrons' smearing of 0.4 eV, with which the phonons were calculated, can hide a weak charge-density wave. For the sums over the Fermi surface, the phonons and their coupling were interpolated onto a much denser mesh.", "A transition temperature of zero means that none was found down to 0.1 K."], "caution": "Some of these results are doubtful; see the notes after them.", "structure": {"cell": {"a": 3.813, "c": 9.339}, "sites": [["Sc", "1a", 0, 0, 0], ["Sc", "2d", "1/3", "2/3", 0.3345], ["As", "2d", "1/3", "2/3", 0.8293], ["S", "1b", 0, 0, 0.5]], "relaxed_in": "r²SCAN", "starting_structure": "a calculated one from the Open Quantum Materials Database"}, "values": {"electron_phonon_coupling_lambda": 0.25, "lambda_by_the_element_that_moves": {"Sc": 0.13, "As": 0.08, "S": 0.04}, "three_lowest_branches_share_of_lambda_percent": 11, "most_strongly_coupled_share_of_the_zone_that_gives_half_of_lambda_percent": 39, "superconducting_temperature_K": 0.0, "superconducting_temperature_at_other_mu_star_K": {"0.10": 0, "0.16": 0}, "superconducting_temperature_anisotropic_K": 0.0, "sommerfeld_coefficient_with_phonon_enhancement_mJ_per_K2_per_mol_of_formula_units": 5.1, "states_of_both_spins_at_fermi_level_per_eV_per_atom": 0.29, "plasma_energy_eV": 4.3, "root_mean_square_fermi_speed_1e6_m_per_s": 0.69, "coupling_weighted_logarithmic_mean_phonon_energy_meV": 24, "coupling_weighted_root_mean_square_phonon_energy_meV": 26, "lambda_times_mean_square_phonon_energy_meV2": 170, "phonon_energy_below_which_half_of_lambda_lies_meV": 27, "highest_phonon_energy_meV": 37}, "ground_state": {"method": "r²SCAN", "program": "dft", "energy_above_hull_meV_per_atom": 12, "magnetic_order": "none"}, "notes_on_the_results": {"notes": ["With an eighth of the points on the mesh for the Fermi surface, λ comes out 2% lower. The full mesh's density of states is within 3% of the converged one. The phonons' own mesh wasn't refined. The phonons were calculated directly at none of the wavevectors that would double the primitive cell, so an instability there could be missed.", "The remaining notes are on the crystal's structure and ground state.", "The crystal lies 12 meV per atom above another structure of this formula, one from OQMD in space group Immm."]}, "run_times": {"this_property": ["r²SCAN single point, 2 runs (6 atoms): 4 s (72 k-points) and 9 s (882 k-points) on 4 vCPUs (Intel Xeon).", "r²SCAN relaxation (6 atoms, 400 k-points, 2 steps): 6 s on 4 vCPUs (Intel Xeon).", "r²SCAN DFPT electron–phonon coupling with its ground state, Boltzmann resistivity and Eliashberg equations (6 atoms, 243 k-points, 9-point q-mesh, 4,608-point fine k- and q-mesh): 13 min on 16 vCPUs (AMD EPYC).", "Together these used 3.6 vCPU-hours."]}}